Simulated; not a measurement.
{"formula": "ZnSn2O5", "space_group": "Cmcm", "property": "point defect", "of": {"defect": "O vacancy", "site": ["O", "8f", 0, 0.0513, 0.1135]}, "method": {"name": "HSE06 supercell at one k-point, with the atoms held where r²SCAN left them after a search in PBEsol, and corrected for its size", "program": "VASP 6.6.1, with our DFT code for the band gap and the permittivities, and pydefect 0.10.1 for the correction", "known_error": "Seven anion vacancies' levels were 0.5 eV from measured ones on average."}, "notes": ["VASP then ran HSE06 on four of the defect's structures and on the perfect cell, with the atoms held. Those are the states that were stable in r²SCAN or might become so, and the hybrid hasn't tested any other charge. The valence-band top is the perfect cell's highest level, moved by r²SCAN's step from its k-point to the true top, and the gap of 2.7 eV is HSE06's by our DFT code. These values leave out spin–orbit coupling, which hardly changes the ground state's gap.", "The remaining notes are on the crystal's structure and ground state.", "The gap of an oxide of Zn, Cd, In or tetravalent Sn in r²SCAN is often half the real one."], "caution": "Some of these results are doubtful; see the notes after them.", "values": {"host_band_gap_eV": 2.74, "stable_charges": null, "transition_levels": [{"charges": "+2/0", "above_valence_band_eV": null, "below_conduction_band_eV": null}]}, "structure": {"cell": {"a": 3.937, "b": 10.326, "c": 10.28}, "sites": [["Zn", "4c", 0, 0.1823, 0.25], ["Sn", "8f", 0, 0.1368, 0.567], ["O", "4c", 0, 0.7752, 0.25], ["O", "8f", 0, 0.0513, 0.1135], ["O", "8f", 0, 0.3076, 0.06]], "relaxed_in": "r²SCAN", "starting_structure": "a calculated one from the Alexandria database"}, "ground_state": {"method": "r²SCAN", "program": "our DFT code", "energy_above_hull_meV_per_atom": 85, "magnetic_order": "none"}, "notes_on_the_results": {"notes": ["Charges from +2 to 0 were calculated, in a supercell of 80 atoms whose images lie 10.3 Å apart. There, at one mean-value k-point, away from Γ, VASP relaxed eight defect structures with PBEsol, and then, with r²SCAN, the best at each charge that the defect held. A relaxation stops, often at its first step in the second functional, once it is predicted to gain under 4 meV more in the first or 8 meV in the second, and that gain is counted. One that runs out of steps may have up to 50 meV left. The size correction (after Kumagai and Oba) uses a static permittivity of 9.2 to 15.7 by axis. Of three sites it is on the one that is lowest at a charge of +2, by 0.38 and 0.43 eV in PBEsol. Its other charges were started only there, and on another site its levels may differ.", "As the Fermi level rises through the gap, the defect's charge seems to go from +2 to 0. (+2/0) isn't settled: at a charge of +1, the study in r²SCAN, with self-interaction taken out, traps its electron, and the hybrid binds it less than that study does, and by under 0.6 eV if at all, on a structure from that study. Whatever that state's energy, the charges +2 and 0 cross 2.18 eV above the valence-band top and 0.56 eV below the conduction-band bottom. The charge of 0 may not be stable at all, since the state at a charge of +1 may lie lower. No negative state was found to be stable in the gap.", "Counting from the valence-band top, the study from r²SCAN's energies, in the same gap, has (+2/+1) at 1.68 eV; (+1/0) unsettled at 2.43 eV. That study's energy at a charge of +1 isn't plain r²SCAN's, whose self-interaction tends to spread a carrier. The trapped electron's energy is taken from its orbital, as calculated in the same structure without that carrier. Not all of that study's levels are settled.", "At a charge of +2, its nearest Zn (at first 1.95 Å away) moves about 0.25 Å outwards, and its 2 nearest Sn (at first 2.00 to 2.05 Å away) move about 0.25 Å outwards. At a charge of 0, its nearest Zn (at first 1.95 Å away) moves about 0.05 Å outwards, and its 2 nearest Sn (at first 2.00 to 2.05 Å away) move by up to 0.1 Å outwards and 0.3 Å inwards.", "With self-interaction taken out, the study in r²SCAN traps an electron 1.06 eV from the conduction-band bottom, at a charge of +1. Methods can differ by half an eV or more on such a carrier, even on one structure.", "No run was made at a negative charge, since the search stops where PBEsol shows no level of the defect's own for more electrons, so such a state isn't ruled out.", "These further numbers aren't settled. A state at a charge of +1 isn't counted, since a carrier is bound less than in r²SCAN with its self-interaction taken out. If it is counted, then by HSE06's own states, at +2, +1 and 0, the metastable (+2/+1) lies 0.54 eV below the conduction-band bottom.", "HSE06 often makes so wide a gap too narrow, by a few tenths of an eV or, in the widest, by over 2 eV, so levels may lie further from one edge or both than is given, and one just inside the true gap may be missed."]}, "run_times": {"this_property": ["Our DFT code, r²SCAN single point (16 atoms, 48 k-points): 11 s on 4 vCPUs (Intel Xeon Platinum 8259CL).", "Our DFT code, HSE06 single point with band energies (16 atoms, 81 k-points, bands at 3 k-points): 83 s on 16 vCPUs (Intel Xeon).", "Our DFT code, r²SCAN single point with band energies (16 atoms, 96 k-points, bands at 4 k-points): 12 s on 4 vCPUs (Intel Xeon 6975P-C).", "Our DFT code, r²SCAN DFPT Γ-point phonons, permittivity and Born charges with their ground state (16 atoms, 80 k-points, further k-points of its own for the field's response): 6.0 min on 4 vCPUs (Intel Xeon Platinum 8488C).", "pydefect, finite-size charge corrections, 15 runs: 2 to 4 s each on 4 vCPUs, summing to 40 s.", "Its runs, timed or not, include those on the perfect crystal, and the semilocal search for the defect's structures."]}}